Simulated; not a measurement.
{"formula": "Zn3Te2Se", "space_group": "Cc", "property": "point defect", "of": {"defect": "Te on Se's site"}, "method": {"name": "r²SCAN+rVV10 supercell at one k-point, searched from several starting structures in PBEsol, corrected for its size, and set against HSE06's band edges", "program": "VASP 6.6.1, with our DFT code for the band edges and the permittivity, and pydefect 0.10.1 for the correction", "known_error": "This sort of defect wasn't checked systematically, but donors' levels deeper than 0.1 eV were 0.4 eV from measured ones on average, and anion vacancies' 0.6 eV; formation energies were 0.5 eV off for Schottky and Frenkel pairs, nearly all in halides, and a like calculation of neutral oxygen vacancies was 0.8 eV off."}, "notes": ["Charges from +2 to −2 were calculated, in a supercell of 48 atoms whose images lie 11.1 Å apart. There, at one mean-value k-point, away from Γ, VASP relaxed 15 defect structures with PBEsol, and then, with r²SCAN+rVV10, the best at each charge that the defect held. A relaxation stops, often at its first step in the second functional, once it is predicted to gain under 4 meV more in the first or 8 meV in the second, and that gain is counted. One that runs out of steps may have up to 50 meV left. The size correction (after Kumagai and Oba) uses a static permittivity of 10.1 to 10.2 by axis.", "An electron that might trap itself beside it wasn't sought. Only the nearest neighbours are listed, so longer bonds may be left out.", "The remaining notes are on the crystal's structure and ground state.", "The gap in r²SCAN+rVV10 is typically 20 to 30% too narrow, by our tests.", "With spin–orbit coupling a gap in r²SCAN+rVV10 is usually too narrow, so it needn't be nearer the real one than the gap without."], "structure": {"cell": {"a": 7.269, "b": 12.589, "c": 7.265, "beta": 109.43}, "sites": [["Zn", "4a", 0, 0.0751, 0], ["Zn", "4a", 0.0044, 0.2396, 0.5187], ["Zn", "4a", 0.0268, 0.4165, 0.0199], ["Te", "4a", 0.3847, 0.0846, 0.1374], ["Te", "4a", 0.3854, 0.253, 0.6371], ["Se", "4a", 0.3853, 0.42, 0.1382]], "relaxed_in": "r²SCAN+rVV10", "starting_structure": "a calculated one from the Alexandria database"}, "values": {"host_band_gap_eV": 2.23, "stable_charges": [0], "transition_levels": [], "formation_energy_with_fermi_level_at_valence_band_top_eV": {"0": 0.03}, "formation_energy_with_fermi_level_in_mid_gap_eV": 0.03, "growth_for_these_energies": {"favours_the_defect": "most", "chemical_potentials_from_elements_at_0_K_eV": {"Te": 0.0, "Se": -0.59}, "in_equilibrium_with": ["the phases into which the crystal would decompose, in its place", "solid ZnSe from the Materials Project", "solid ZnTe from the Materials Project"]}}, "ground_state": {"method": "r²SCAN+rVV10", "program": "our DFT code", "energy_above_hull_meV_per_atom": 13, "magnetic_order": "none"}, "notes_on_the_results": {"notes": ["Aligned by the mean electrostatic potential, HSE06's valence-band top lies 0.27 eV below r²SCAN+rVV10's, and its conduction-band bottom 0.24 eV above r²SCAN+rVV10's, whose gap is 1.72 eV with the supercell's settings. These values leave out spin–orbit coupling, which narrows the ground state's gap by 0.21 eV. Unless it is said below, a deep level stays put while those edges move, so its depth changes by that edge's shift.", "The defect is neutral at every Fermi level, with no level in the gap.", "At a charge of 0, it has 4 Zn at 2.60 Å, where Se had 4 Zn at 2.47 Å.", "These energies put the crystal 13 meV per atom above its competing phases of other formulas, which is within the functional's error, so it is taken as level with them, which narrows the chemical potentials' range or fixes them."]}, "run_times": {"this_property": ["Our DFT code, r²SCAN single point, 2 runs (12 atoms): 22 s (5×5×5 k-mesh) and 29 s (36 k-points) on 4 vCPUs.", "Our DFT code, r²SCAN single point with band energies, 2 runs (12 atoms, 36 k-points): 11 s (bands at 83 k-points) and 11 s (bands at 19 k-points) on 16 vCPUs (AMD EPYC).", "Our DFT code, r²SCAN single point with band energies (12 atoms, 4×4×4 k-mesh, bands at 4 k-points): 25 s on 4 vCPUs (AMD EPYC).", "Our DFT code, HSE06 single point with band energies (12 atoms, 36 k-points, bands at 2 k-points): 2.5 min on 16 vCPUs (AMD EPYC).", "Our DFT code, r²SCAN DFPT Γ-point phonons, permittivity and Born charges with their ground state (12 atoms, 60 k-points, 5×5×5 k-mesh for the density and further k-points of its own for the field's response): 3.7 min on 16 vCPUs (AMD EPYC).", "pydefect, finite-size charge corrections, 12 runs: 2 to 4 s each on 4 vCPUs (AMD EPYC), summing to 28 s.", "Its runs, timed or not, include those on the perfect crystal, and any on an element, but not those behind its hull of competing phases."]}}